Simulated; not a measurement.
{"formula": "Cr6RuSi", "space_group": "Pm-3", "property": "optical response and colour of a metal", "method": {"name": "r²SCAN", "program": "dft", "known_error": "In our tests on 21 metals, its reflectance near 633 nm missed the measured one by 4 percentage points in the median, but by 19 to 28 in copper, TiN and AuAl₂, and in an earlier test by 38 in VN."}, "notes": ["The spectrum is that of independent particles, without local fields or spin–orbit coupling. The free electrons' damping isn't calculated, but taken as 0.1 eV. The transitions between bands are smeared by 0.1 eV, and their lifetimes, which would smooth peaks and dips, are left out.", "A reflectance is a flat surface's at normal incidence, and the colour is that of its mirror reflection in daylight. They and ε are means over polarisations. The film is free-standing and has that mean ε, and the sunlight is AM1.5G. The sphere is far smaller than the wavelength, and a value for a range is a mean over photon energy.", "These are the figures of the magnetic order that is given, and can change much with that order. The plasma energy and colour can be far off if the moments are false. Its magnetic order, with its orbitals, has less symmetry than the structure, and so adds to any difference between polarisations. Domains, or warmth, would average that part out.", "The remaining notes are on the crystal's structure and ground state.", "r²SCAN puts the magnetic metals Cr, Fe and Co too low in energy beside many of their compounds, so one that has been made can seem unstable, most of all where that element is among its competing phases.", "r²SCAN can give a metal moments that are too large, or that the real one lacks, and can choose the wrong order."], "caution": "Some of these results are doubtful; see the notes after them.", "structure": {"cell": {"a": 4.648}, "sites": [["Cr", "6f", 0.2579, 0, 0.5], ["Ru", "1a", 0, 0, 0], ["Si", "1b", 0.5, 0.5, 0.5]], "relaxed_in": "r²SCAN", "starting_structure": "a calculated one, made by putting other elements into a structure from the Materials Project or the Crystallography Open Database and relaxing it with the learned potential PET-OMat"}, "values": {"unscreened_plasma_energy_of_free_electrons_eV": null, "lowest_plasmon_eV": null, "interband_onset_eV": null, "reflectance_percent": {"450 nm": 59, "550 nm": 59, "633 nm": 61, "650 nm": 61}, "permittivity_at_633_nm": {"ε1": 3.6, "ε2": 35}, "interband_ε2": {"0.5 eV": 72, "0.75 eV": 68, "1 eV": 59, "1.25 eV": 49, "1.5 eV": 42, "2 eV": 35, "3 eV": 26, "5 eV": 11}, "colour_CIELAB": {"L*": 81, "a*": 2, "b*": 0, "C*": 2}, "sunlight_absorbed_by_an_opaque_piece_percent": 38, "daylight_through_a_10_nm_film_percent": 13, "width_of_hyperbolic_range_eV": null, "absorption_of_a_small_sphere_in_water_um2_per_um3": {"400 to 700 nm": 8.7, "700 to 1350 nm": 2.8}, "mean_interband_ε2_from_800_to_2500_nm": 59}, "ground_state": {"method": "r²SCAN", "program": "dft", "energy_above_hull_meV_per_atom": 209, "magnetic_order": "antiferromagnetic"}, "notes_on_the_results": {"notes": ["In this method it is a semimetal, whose few free carriers depend on how the Fermi level is smeared. Their plasma energy comes out about 1.0 eV, which is too rough to count as a value, and the plasmon gets none either.", "Up to 8 eV, the mean ε₂ of the transitions between bands has a local peak of 80 at 0.6 eV. It is already over 1 at 0.3 eV, the lowest energy that is looked at, so no onset is given.", "The absorption of a small sphere of it in water has no strong, clear peak between 0.5 and 5 eV, but rises to 47 μm² per μm³ by 5 eV. The sphere's plasmon needs ε₁ near −3.5 and a small ε₂.", "From 2.59 eV to 2.90 eV, ε₁ is negative for one polarisation and positive for another. But to count as hyperbolic it has to be larger in size than ε₂ in both, and no such range is 0.05 eV wide. Within that stretch it comes nearest at 2.83 eV, where ε is −1.7 + 26i at 40° from a and 2.2 + 32i at 55° from a.", "The order of its spins splits polarisations that the structure makes alike, so its contrast between polarisations and any hyperbolic range may owe something to that order, and aren't given as values.", "The remaining notes are on the crystal's structure and ground state.", "In its magnetic order, a distortion strains the crystal by up to 0.5% and shifts atoms by up to 0.03 Å, which is averaged out in the structure that is given."]}, "run_times": {"this_property": ["r²SCAN single point with independent-particle optics (8 atoms, 864 k-points, 120 bands, k·p interpolation between the k-points, spin-polarised): 94 s on 16 vCPUs (AMD EPYC)."]}}